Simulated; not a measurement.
{"formula": "WF5", "space_group": "C2/c", "property": "orbital make-up of the electronic states", "method": {"name": "r²SCAN+U+rVV10 (U = 3 eV on W), with Löwdin's projections of the states", "program": "our DFT code", "known_error": "In our tests on eleven compounds of Cr to Ni, VASP's U, which acts on other orbitals than our DFT code's, gave the d states 1 to 9 points more of the valence edge, in one made the lowest empty state another band's, and moved the d states' centre up by up to 0.4 eV and the anion's p down by up to 0.6 in the five where those were compared, while another choice of orbitals often changes a share by 10 to 60% of itself."}, "notes": ["Our DFT code projects the states on free atoms' orbitals, made orthogonal by Löwdin's method, and our own script averages over energy, so counts and shares are approximate.", "A shell's centre is the mean energy of the middle 80% of its filled states, over all its element's atoms, and its marks are the means around their 10% and 90% points. Its count includes its share of the bonds, so a formally empty shell has one too.", "What a shell has below the lowest energy that is counted, as in the 2s bands of N, O and F, is left out, so its count can be short.", "Energies are from the valence-band top, and states are counted down to −12 eV. A shell may have gaps between its marks, so its centre is a mean and needn't be a level. Weight in a distant band can pull a mark far out, and the centre too.", "The U lowers the filled states of the shell that it acts on and raises the empty ones, so these figures depend on its size.", "The shares of the highest filled and the lowest empty state are means over any states that are degenerate with them. Those within 0.3 eV can differ, since a flatter band nearby can outweigh that state.", "The rest of the states lies in shells that aren't named, such as most elements' outer s, or in no orbital, as between the atoms. Most metals' empty p shells aren't projected on, so their neighbours' counts and shares take in part of that weight.", "These states are calculated without spin–orbit coupling, which would split W 5d.", "The remaining notes are on the crystal's structure and ground state.", "The magnetic orders were compared without spin–orbit coupling, which is strong on W, and can change which is lowest.", "r²SCAN+U+rVV10 can choose the wrong magnetic order, or give one to a crystal that really has none.", "A U can give moments to a compound with one d electron that really has none, as it does the metal SrVO₃, and VO₂, whose ions really pair."], "caution": "The crystal's structure or ground state is in some doubt; see the notes after the results.", "values": {"filled_shells": {"W 5d": {"electrons_per_atom": 2.9, "centre_eV": -5.51, "lower_mark_eV": -7.9, "upper_mark_eV": -0.2}, "F 2p": {"electrons_per_atom": 5.5, "centre_eV": -4.94, "lower_mark_eV": -7.2, "upper_mark_eV": -3.5}}, "shares_within_0.3_eV_of_the_valence_band_top_percent": {"W 5d": 56, "F 2p": 41, "the rest": 3}, "shares_within_0.3_eV_of_the_conduction_band_bottom_percent": {"W 5d": 74, "F 2p": 23, "the rest": 2}, "shares_of_the_highest_filled_state_percent": {"W 5d": 55, "F 2p": 42, "the rest": 3}, "shares_of_the_lowest_empty_state_percent": {"W 5d": 76, "F 2p": 22, "the rest": 2}, "other_spins_edge_below_the_valence_band_top_eV": 3.17, "other_spins_edge_above_the_conduction_band_bottom_eV": 0.46, "top_and_bottom_have_opposite_spins": false}, "structure": {"cell": {"a": 5.239, "b": 9.047, "c": 7.238, "beta": 107.24}, "sites": [["W", "4c", 0.25, 0.25, 0], ["F", "4e", 0, 0.6734, 0.25], ["F", "8f", 0.0372, 0.1548, 0.4503], ["F", "8f", 0.178, 0.4076, 0.1415]], "relaxed_in": "r²SCAN+U+rVV10 (U = 3 eV on W)", "starting_structure": "a calculated one from the Materials Project"}, "ground_state": {"method": "r²SCAN+U+rVV10", "program": "our DFT code", "energy_above_hull_meV_per_atom": 66, "magnetic_order": "ferromagnetic", "kind_of_order_is_decided_in_this_method": false}, "notes_on_the_results": {"notes": ["The remaining notes are on the crystal's structure and ground state.", "The crystal's relaxation began in space group P2_1/c with 24 atoms in the primitive cell, and ended within 0.03 Å of the higher symmetry of space group C2/c.", "Another structure of this formula, one built by analogy with a form of MoF₅, in space group C2/m, lies 62 meV per atom below the crystal.", "The magnetic order is undecided, since the lowest states are too close to rank with confidence.", "The electrons with a U may settle in several states, and this is the lowest that a search found in this cell.", "The gap in r²SCAN+U+rVV10 may be too narrow, but a U on Mo or W can also open a gap in a crystal that is really a metal."]}, "run_times": {"this_property": ["Our DFT code, r²SCAN+U+rVV10 single point with density of states (24 atoms, 60 k-points, 528-point k-mesh for the density of states, spin-polarised): 93 s on 16 vCPUs (AMD EPYC)."]}}